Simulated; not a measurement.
{"formula": "Ga4SnO7", "space_group": "Pmn2_1", "property": "band gap under pressure", "method": {"name": "r²SCAN, from cells of slightly less and more volume with the shape and atoms relaxed, at 0 K", "program": "dft", "known_error": "In our tests of r²SCAN on nine mostly stiff crystals without moments, the gap's dE/d ln V was on average 1.0 eV from the measured one and its dE/dP 7 meV per GPa, though a soft crystal's error per GPa can be many times that."}, "notes": ["The slopes leave out spin–orbit coupling, which can change them.", "The remaining notes are on the crystal's structure and ground state.", "The gap in r²SCAN is typically 20 to 30% too narrow, by our tests."], "caution": "Some of these results are doubtful; see the notes after them.", "structure": {"cell": {"a": 12.953, "b": 5.329, "c": 5.065}, "sites": [["Ga", "4b", 0.1195, 0.1704, 0], ["Ga", "4b", 0.2441, 0.681, 0.0185], ["Sn", "2a", 0, 0.6689, 0.3467], ["O", "2a", 0, 0.329, 0.1061], ["O", "4b", 0.1188, 0.8344, 0.0965], ["O", "4b", 0.1425, 0.1784, 0.651], ["O", "4b", 0.2253, 0.3591, 0.1608]], "relaxed_in": "r²SCAN", "starting_structure": "a calculated one from the Alexandria database"}, "values": {"gap_slope_with_pressure_meV_per_GPa": 21.0, "gap_slope_with_log_volume_eV": -0.88, "least_direct_gap_slope_with_log_volume_eV": -1.72, "hydrostatic_bulk_modulus_GPa": 41.9}, "ground_state": {"method": "r²SCAN", "program": "dft", "energy_above_hull_meV_per_atom": 95, "band_gap_eV": 3.13, "band_gap_with_spin_orbit_eV": 3.12, "magnetic_order": "none"}, "notes_on_the_results": {"notes": ["With 2% less and more volume (steps of 0.02 in ln V), and the shape and atoms relaxed, the pressure changes by +0.86 and −0.82 GPa, which is a bulk modulus of 41.9 GPa. Each 1% of volume changes a by 0.27%, b by 0.24% and c by 0.49%.", "The r²SCAN gap changes by +16 meV when squeezed and by −19 meV when stretched, so dE/d ln V is −0.88 eV and dE/dP is 21.0 meV per GPa.", "The least direct gap changes by +34 meV when squeezed and by −35 meV when stretched, so its dE/d ln V is −1.72 eV and its dE/dP is 41.1 meV per GPa.", "A slope of under 1 eV in the volume is within the method's error, so even its sign is unsure."]}, "run_times": {"this_property": ["r²SCAN relaxation in a fixed cell, 6 runs (24 atoms, 100 k-points): from 24 s (2 steps) to 45 s (4 steps) on 16 vCPUs (AMD EPYC), summing to 3.5 min.", "r²SCAN single point with band energies, 3 runs (24 atoms): from 13 s (32 k-points, bands at 33 k-points) to 15 s (36 k-points, bands at 34 k-points) on 16 vCPUs (AMD EPYC), summing to 41 s.", "Together these used 67 vCPU-minutes."]}}